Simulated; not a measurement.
{"formula": "PbV2O6", "space_group": "C2/m", "property": "lattice thermal conductivity", "of": {"temperature_K": 600}, "method": {"name": "the phonons' Boltzmann equation with three-phonon, four-phonon and isotope scattering, and wave-like tunnelling between branches, on forces from r²SCAN+rVV10", "program": "The DFT code, phono3py 4.13 and FourPhonon 1.3, with our own scripts for the force constants", "known_error": "In our tests near 300 K, some in PBEsol, crystals that were too anharmonic for this method or had imaginary modes came out at 0.3 to 4 times the measured value."}, "notes": ["The crystal is taken as perfectly ordered, and any mixing of its elements on one kind of site, as in a solid solution, would usually lower the conductivity, and greatly if their masses differ widely.", "An element's sites are numbered in the order in which the structure lists them.", "Wavevectors q are in the reciprocal axes of the conventional cell.", "The vibrations are calculated without spin–orbit coupling, which can shift them with such heavy atoms.", "The remaining notes are on the crystal's structure and ground state.", "In our tests on thirteen oxides of pentavalent V, the gap in r²SCAN was from 13% narrower than the measured one to 30% wider, and more often wider."], "caution": "Some of these results are doubtful; see the notes after them.", "structure": {"cell": {"a": 15.473, "b": 3.656, "c": 9.349, "beta": 111.14}, "sites": [["Pb", "4i", 0.1243, 0, 0.2201], ["V", "4i", 0.1645, 0, 0.6324], ["V", "4i", 0.395, 0, 0.1535], ["O", "4i", 0.0934, 0, 0.4549], ["O", "4i", 0.11, 0, 0.7928], ["O", "4i", 0.2735, 0, 0.6345], ["O", "4i", 0.3332, 0, 0.3057], ["O", "4i", 0.3325, 0, 0.9711], ["O", "4i", 0.4934, 0, 0.83]], "relaxed_in": "r²SCAN+rVV10", "starting_structure": "a calculated one from the Materials Project"}, "values": {"conductivity_W_per_m_K": null}, "ground_state": {"method": "r²SCAN+rVV10", "program": "dft", "energy_above_hull_meV_per_atom": 12, "magnetic_order": "none"}, "notes_on_the_results": {"notes": ["The conductivity isn't settled, since at 600 K the calculated widths of its phonons are on average 9.2% of their frequencies, and we trust this perturbation theory only up to 8%. The fitted force constants give no imaginary phonon.", "Much of the heat would pass by tunnelling between modes, which this method overestimates in a crystal of weakly bound layers, chains or molecules. The solution itself came to 1.51 W/(m K), as a mean over directions. That and the figures below may be far off, and count as no values. In our tests, crystals that were too anharmonic mostly came out at 0.4 to 0.9 times their measured conductivities, but CuI at 4 times. The force constants were fitted to the forces in 78 randomly displaced supercells, with Born charges found by perturbation theory with r²SCAN.", "By direction, the solution came to 1.08 W/(m K) along a, 2.50 along b and 1.06 along c, and its principal values are 0.87, 1.17 and 2.50. The lowest lies 33° from the normal to a and b. The lowest isn't settled, since much of it is tunnelling between modes, which this method overestimates across weakly bound layers or chains.", "The heat capacity is 2.75 MJ/(m³ K). In displacements as large as classical thermal motion's, the cubic forces are 22% of the harmonic ones. The strongest bonds set that figure, which says little of a loosely held atom. Over all the modes, most of which carry little heat, the phonons' widths are on average 9.2% of their frequencies. Four-phonon collisions make 26% of the scattering of those that carry the heat.", "Half of the heat is carried by phonons below 121 cm⁻¹, and nine tenths below 678, in a spectrum that reaches 1018. Half is carried by free paths of over 1.2 nm, in modes that hold 5.0% of the heat capacity. Half is carried by phonons that are faster than 2.4 km/s, and half by those that live longer than 0.38 ps. These medians follow whichever modes still carry the heat, so more scattering can raise them.", "By frequency, in steps of 100 cm⁻¹ from zero, the shares of the heat are 48, 8, 6, 13, 1, 7, 6, 2 and 4%, with 4% above 900. By branch, counted from the lowest at each wavevector, the first 6 carry 15, 15, 8, 2, 3 and 3%, and the other 48 together 53%.", "These are the 8 modes with the largest shares of the heat on this mesh of 390 wavevectors, each with its number of equivalent wavevectors, its frequency, speed and lifetime, and their joint share: branch 3 at q = (0, 0, 1/5), ×2, 31 cm⁻¹, 3.6 km/s, 9.3 ps, 2.1%; branch 2 at q = (0, 1/13, 0), ×2, 25 cm⁻¹, 3.3 km/s, 10 ps, 1.8%; branch 3 at q = (1/3, 0, 0), ×2, 25 cm⁻¹, 3.1 km/s, 11 ps, 1.8%; branch 2 at q = (1/3, 1/13, 0), ×4, 24 cm⁻¹, 2.6 km/s, 9.1 ps, 1.8%; branch 2 at q = (0, 0, 1/5), ×2, 16 cm⁻¹, 2.2 km/s, 17 ps, 1.4%; branch 1 at q = (0, 1/13, 1/5), ×4, 24 cm⁻¹, 2.4 km/s, 8.2 ps, 1.4%; branch 2 at q = (0, 1/13, 1/5), ×4, 30 cm⁻¹, 2.7 km/s, 6.1 ps, 1.3%; branch 1 at q = (1/3, 0, 0), ×2, 13 cm⁻¹, 1.8 km/s, 23 ps, 1.3%. The modes nearest Γ also stand for the longer waves that the mesh misses, so their shares, and those of the lowest frequencies, depend on the mesh. The four-phonon rates are sampled at random, so the lifetime and share of a mode that is scattered mostly that way can be far off.", "It would be 28% higher without four-phonon scattering, the same with one isotope of each element, and 1% lower by relaxation times, which treat every collision as resisting the flow. Tunnelling between modes gives 39% of it, or 0.59 W/(m K), which is left out of the shares of the heat above. Our own correction for the longest sound waves, which phono3py's mesh samples poorly, gives 6% of the conductivity. In grains of 100 nm, whose walls scatter every phonon, it is 1.44 W/(m K), or 95% as much. That includes 0.59 W/(m K) of tunnelling, which was calculated again with the walls' scattering added to the modes' widths. Of the heat in those grains, tunnelling aside, half is carried below 168 cm⁻¹ and nine tenths below 703, and the lowest three branches carry 34%. Tunnelling isn't calculated again for the mean values without four-phonon scattering and with one isotope of each element, but is held at 0.59 W/(m K).", "By the fitted force constants, the lowest optical mode at Γ is 36 cm⁻¹, with 62% of its kinetic energy on Pb, 20% on V (10% on V1) and 18% on O; and the lowest mode of the waves that double the cell, at q = (0, 0, 1/2), is 24 cm⁻¹, moving the atoms mostly along a, with 49% of its kinetic energy on Pb, 27% on V (17% on V1 and 10% on V2) and 24% on O. Under 40 cm⁻¹ the fit can be off by tens of cm⁻¹, and can hide a weak instability. A mode can be low because its atoms are heavy, so these shares needn't show which atom is held most loosely.", "At 600 K its phonons are strongly damped. Heat then also shifts their frequencies, which is left out, and can change the value by a third or more.", "A separate calculation of its harmonic spectrum, by frozen waves, found no imaginary mode at its own wavevectors.", "The remaining notes are on the crystal's structure and ground state.", "The crystal lies 12 meV per atom above another structure of this formula, one built by analogy with a form of PbNb₂O₆, in space group R-3."]}, "run_times": {"this_property": ["Drawing of randomly displaced supercells: 3 s on 4 vCPUs (AMD EPYC).", "r²SCAN+rVV10 single point, 82 runs: from 7 s (72 atoms, 4 k-points) to 24 s (90 atoms, 8 k-points) on 16 vCPUs (AMD EPYC), summing to 17 min.", "r²SCAN DFPT permittivity and Born charges with their ground state (18 atoms, 60 k-points, further k-points of its own for the field's response): 15 s on 16 vCPUs (AMD EPYC).", "phono3py and FourPhonon, phonon Boltzmann transport with three-phonon scattering and randomly sampled four-phonon processes, after a fit of force constants to given forces (18 atoms, 390 three-phonon q-points): 5.9 min on 16 vCPUs (Intel Xeon).", "Together these used 6.2 vCPU-hours."]}}